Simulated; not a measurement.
{"formula": "GdScS3", "space_group": "Pnma", "property": "infrared spectrum", "method": {"name": "r²SCAN, from the harmonic vibrations at Γ and the Born charges, with those charges from Berry phases, and with the electronic permittivity in PBEsol", "program": "dft", "known_error": "In our tests of r²SCAN on 200 measured infrared and Raman lines of 41 crystals, half of the frequencies were within 1.6% and nine in ten within 7%, soft ones worst, but no intensity was compared with a measurement; none of those tests was on a magnet."}, "notes": ["By symmetry, the optical modes are 7Ag + 5B1g + 7B2g + 5B3g, seen in Raman spectra alone; 9B1u + 7B2u + 9B3u, seen in infrared spectra alone; and 8Au, seen in neither.", "Only a few kinds of bond are examined in naming a mode's motion, so it may also stretch others.", "The lines are at their harmonic, transverse frequencies. Stability away from Γ wasn't calculated. Intensities are areas, averaged over directions and for a mole of the formula as it's written. A relative one has the largest as 100, and is null where symmetry forbids the line. Brackets give the direction of the field that is absorbed. Only the main shares of the kinetic energy are given.", "The remaining notes are on the crystal's structure and ground state.", "The gap in r²SCAN is typically 20 to 30% too narrow, by our tests.", "r²SCAN can choose the wrong magnetic order, or give one to a crystal that really has none."], "caution": "Some of these results are doubtful; see the notes after them.", "values": {"infrared_active_lines": 25, "strongest_line_cm-1": 235, "its_intensity_km_per_mol": 745, "total_intensity_km_per_mol": 3682, "highest_polar_longitudinal_frequency_cm-1": 377, "lines": [{"frequency_cm-1": 33, "symmetry": "Au", "relative_intensity": null, "raman_active": false, "kinetic_energy": "Gd 60%, S 31%"}, {"frequency_cm-1": 69, "symmetry": "B2g", "relative_intensity": null, "raman_active": true, "kinetic_energy": "Gd 91%"}, {"frequency_cm-1": 70, "symmetry": "B1g", "relative_intensity": null, "raman_active": true, "kinetic_energy": "Gd 73%, S 27%"}, {"frequency_cm-1": 77, "symmetry": "B3g", "relative_intensity": null, "raman_active": true, "kinetic_energy": "Gd 95%"}, {"frequency_cm-1": 79, "symmetry": "Ag", "relative_intensity": null, "raman_active": true, "kinetic_energy": "Gd 92%"}, {"frequency_cm-1": 81, "symmetry": "B3u (∥ a)", "relative_intensity": 0, "raman_active": false, "kinetic_energy": "Gd 83%"}, {"frequency_cm-1": 86, "symmetry": "B1u (∥ c)", "relative_intensity": 0, "raman_active": false, "kinetic_energy": "Gd 72%, S 17%"}, {"frequency_cm-1": 98, "symmetry": "Ag", "relative_intensity": null, "raman_active": true, "kinetic_energy": "Gd 90%"}, {"frequency_cm-1": 105, "symmetry": "B2u (∥ b)", "relative_intensity": 12, "raman_active": false, "kinetic_energy": "Gd 38%, S 36%, Sc 26%"}, {"frequency_cm-1": 110, "symmetry": "Au", "relative_intensity": null, "raman_active": false, "kinetic_energy": "Sc 43%, Gd 32%, S 25%"}, {"frequency_cm-1": 111, "symmetry": "B2u (∥ b)", "relative_intensity": 6, "raman_active": false, "kinetic_energy": "Sc 60%, S 40%"}, {"frequency_cm-1": 113, "symmetry": "B1u (∥ c)", "relative_intensity": 14, "raman_active": false, "kinetic_energy": "Gd 48%, S 30%, Sc 22%"}, {"frequency_cm-1": 120, "symmetry": "B2g", "relative_intensity": null, "raman_active": true, "kinetic_energy": "Gd 93%"}, {"frequency_cm-1": 130, "symmetry": "B3u (∥ a)", "relative_intensity": 2, "raman_active": false, "kinetic_energy": "Sc 45%, Gd 33%, S 22%"}, {"frequency_cm-1": 143, "symmetry": "Au", "relative_intensity": null, "raman_active": false, "kinetic_energy": "Sc 63%, S 35%"}, {"frequency_cm-1": 146, "symmetry": "Au", "relative_intensity": null, "raman_active": false, "kinetic_energy": "S 71%, Sc 25%"}, {"frequency_cm-1": 152, "symmetry": "B3u (∥ a)", "relative_intensity": 18, "raman_active": false, "kinetic_energy": "S 75%"}, {"frequency_cm-1": 163, "symmetry": "Ag", "relative_intensity": null, "raman_active": true, "kinetic_energy": "S 90%"}, {"frequency_cm-1": 168, "symmetry": "B1g", "relative_intensity": null, "raman_active": true, "kinetic_energy": "S 82%, Gd 18%"}, {"frequency_cm-1": 172, "symmetry": "B1u (∥ c)", "relative_intensity": 39, "raman_active": false, "kinetic_energy": "S 70%, Sc 30%"}, {"frequency_cm-1": 173, "symmetry": "B3g", "relative_intensity": null, "raman_active": true, "kinetic_energy": "S 97%"}, {"frequency_cm-1": 177, "symmetry": "B2g", "relative_intensity": null, "raman_active": true, "kinetic_energy": "S 96%"}, {"frequency_cm-1": 178, "symmetry": "B1u (∥ c)", "relative_intensity": 5, "raman_active": false, "kinetic_energy": "S 78%, Sc 16%"}, {"frequency_cm-1": 181, "symmetry": "Ag", "relative_intensity": null, "raman_active": true, "kinetic_energy": "S 99%"}, {"frequency_cm-1": 181, "symmetry": "B3u (∥ a)", "relative_intensity": 9, "raman_active": false, "kinetic_energy": "S 90%"}, {"frequency_cm-1": 181, "symmetry": "B2u (∥ b)", "relative_intensity": 37, "raman_active": false, "kinetic_energy": "Sc 52%, S 48%"}, {"frequency_cm-1": 198, "symmetry": "B2g", "relative_intensity": null, "raman_active": true, "kinetic_energy": "S 94%"}, {"frequency_cm-1": 204, "symmetry": "B2u (∥ b)", "relative_intensity": 14, "raman_active": false, "kinetic_energy": "S 73%, Sc 18%"}, {"frequency_cm-1": 204, "symmetry": "Au", "relative_intensity": null, "raman_active": false, "kinetic_energy": "S 63%, Sc 37%"}, {"frequency_cm-1": 211, "symmetry": "B1u (∥ c)", "relative_intensity": 13, "raman_active": false, "kinetic_energy": "S 46%, Sc 42%"}, {"frequency_cm-1": 215, "symmetry": "B3u (∥ a)", "relative_intensity": 6, "raman_active": false, "kinetic_energy": "S 60%, Sc 31%"}, {"frequency_cm-1": 218, "symmetry": "B1g", "relative_intensity": null, "raman_active": true, "kinetic_energy": "S 95%"}, {"frequency_cm-1": 235, "symmetry": "B3u (∥ a)", "relative_intensity": 100, "raman_active": false, "kinetic_energy": "S 51%, Sc 44%", "motion": "stretches Sc–S"}, {"frequency_cm-1": 245, "symmetry": "Ag", "relative_intensity": null, "raman_active": true, "kinetic_energy": "S 98%"}, {"frequency_cm-1": 249, "symmetry": "B3g", "relative_intensity": null, "raman_active": true, "kinetic_energy": "S 98%"}, {"frequency_cm-1": 262, "symmetry": "B1u (∥ c)", "relative_intensity": 26, "raman_active": false, "kinetic_energy": "Sc 62%, S 35%", "motion": "stretches Sc–S"}, {"frequency_cm-1": 264, "symmetry": "B2u (∥ b)", "relative_intensity": 24, "raman_active": false, "kinetic_energy": "Sc 68%, S 32%", "motion": "stretches Sc–S"}, {"frequency_cm-1": 265, "symmetry": "Ag", "relative_intensity": null, "raman_active": true, "kinetic_energy": "S 96%"}, {"frequency_cm-1": 265, "symmetry": "B2g", "relative_intensity": null, "raman_active": true, "kinetic_energy": "S 97%"}, {"frequency_cm-1": 270, "symmetry": "B3g", "relative_intensity": null, "raman_active": true, "kinetic_energy": "S 100%", "motion": "stretches Sc–S"}, {"frequency_cm-1": 271, "symmetry": "Au", "relative_intensity": null, "raman_active": false, "kinetic_energy": "Sc 58%, S 40%", "motion": "stretches Sc–S"}, {"frequency_cm-1": 279, "symmetry": "B1g", "relative_intensity": null, "raman_active": true, "kinetic_energy": "S 100%", "motion": "stretches Sc–S"}, {"frequency_cm-1": 291, "symmetry": "B3u (∥ a)", "relative_intensity": 11, "raman_active": false, "kinetic_energy": "Sc 56%, S 40%", "motion": "stretches Sc–S"}, {"frequency_cm-1": 292, "symmetry": "Ag", "relative_intensity": null, "raman_active": true, "kinetic_energy": "S 100%", "motion": "stretches Sc–S"}, {"frequency_cm-1": 292, "symmetry": "B1u (∥ c)", "relative_intensity": 0, "raman_active": false, "kinetic_energy": "Sc 62%, S 36%", "motion": "stretches Sc–S"}, {"frequency_cm-1": 292, "symmetry": "Au", "relative_intensity": null, "raman_active": false, "kinetic_energy": "S 61%, Sc 39%", "motion": "stretches Sc–S"}, {"frequency_cm-1": 294, "symmetry": "B1u (∥ c)", "relative_intensity": 18, "raman_active": false, "kinetic_energy": "S 89%"}, {"frequency_cm-1": 296, "symmetry": "B2u (∥ b)", "relative_intensity": 44, "raman_active": false, "kinetic_energy": "S 79%, Sc 21%", "motion": "stretches Sc–S"}, {"frequency_cm-1": 297, "symmetry": "B2g", "relative_intensity": null, "raman_active": true, "kinetic_energy": "S 98%"}, {"frequency_cm-1": 304, "symmetry": "B2u (∥ b)", "relative_intensity": 11, "raman_active": false, "kinetic_energy": "S 60%, Sc 40%", "motion": "stretches Sc–S"}, {"frequency_cm-1": 305, "symmetry": "B3u (∥ a)", "relative_intensity": 45, "raman_active": false, "kinetic_energy": "S 83%, Sc 17%", "motion": "stretches Sc–S"}, {"frequency_cm-1": 312, "symmetry": "Au", "relative_intensity": null, "raman_active": false, "kinetic_energy": "S 74%, Sc 26%", "motion": "stretches Sc–S"}, {"frequency_cm-1": 320, "symmetry": "B1u (∥ c)", "relative_intensity": 38, "raman_active": false, "kinetic_energy": "S 67%, Sc 31%", "motion": "stretches Sc–S"}, {"frequency_cm-1": 321, "symmetry": "B3u (∥ a)", "relative_intensity": 1, "raman_active": false, "kinetic_energy": "Sc 61%, S 38%", "motion": "stretches Sc–S"}, {"frequency_cm-1": 327, "symmetry": "B1g", "relative_intensity": null, "raman_active": true, "kinetic_energy": "S 97%", "motion": "stretches Sc–S"}, {"frequency_cm-1": 349, "symmetry": "B2g", "relative_intensity": null, "raman_active": true, "kinetic_energy": "S 100%", "motion": "stretches Sc–S"}, {"frequency_cm-1": 358, "symmetry": "B3g", "relative_intensity": null, "raman_active": true, "kinetic_energy": "S 100%", "motion": "stretches Sc–S"}]}, "structure": {"cell": {"a": 7.055, "b": 9.525, "c": 6.418}, "sites": [["Gd", "4c", 0.0993, 0.25, 0.4611], ["Sc", "4a", 0, 0, 0], ["S", "4c", 0.4549, 0.25, 0.6396], ["S", "8d", 0.1855, 0.5681, 0.6769]], "relaxed_in": "r²SCAN", "starting_structure": "a measured one from the Crystallography Open Database"}, "ground_state": {"method": "r²SCAN", "program": "dft", "energy_above_hull_meV_per_atom": 0, "magnetic_order": "antiferromagnetic", "kind_of_order_is_decided_in_this_method": false}, "notes_on_the_results": {"notes": ["HSE06 gave no electronic permittivity. The response to a field didn't converge with the k-points of our usual mesh, and no finer one was run. So PBEsol stood in for HSE06. In our tests PBEsol+U's value was 8 to 34% above HSE06's in seven magnets, and 81% in one with a narrow gap, so it doesn't compare well with another crystal's in HSE06.", "The Born charges, as means over directions and each element's atoms, are 4.06 for Gd, 4.20 for Sc and −2.75 for S. A line's dipole needn't follow from the mean Born charges, since their principal values run from −3.70 to −1.74 for S.", "The remaining notes are on the crystal's structure and ground state.", "The magnetic order is undecided, since the lowest states are too close to rank with confidence.", "The gap depends on the order: in r²SCAN and on the same k-points, another state, with a net moment of 3.5 μB per formula unit, has a gap that is 0.07 eV narrower."]}, "run_times": {"this_property": ["r²SCAN finite-difference Γ-point phonons with their ground state (20 atoms, 36 k-points, spin-polarised): 15 min on 16 vCPUs (Intel Xeon).", "r²SCAN single point with Berry-phase polarisation, 18 runs (20 atoms, 60 k-points, spin-polarised): 14 to 87 s each on 16 vCPUs, summing to 14 min.", "HSE06 single point (20 atoms, 12 k-points, spin-polarised): 66 s on 16 vCPUs (AMD EPYC).", "HSE06 DFPT permittivity and Born charges with their ground state (20 atoms, 12 k-points, spin-polarised): 17 min on 32 vCPUs (AMD EPYC).", "PBEsol single point (20 atoms, 24 k-points, spin-polarised): 36 s on 4 vCPUs (Intel Xeon).", "PBEsol single point (20 atoms, 96 k-points, spin-polarised): 24 s on 16 vCPUs (Intel Xeon).", "PBEsol single point with band energies, 2 runs (20 atoms, 96 k-points, spin-polarised): 31 s (bands at 22 k-points) and 76 s (bands at 57 k-points) on 16 vCPUs (Intel Xeon).", "PBEsol DFPT permittivity and Born charges with their ground state (20 atoms, 72 k-points, further k-points of its own for the field's response, spin-polarised): 3.4 min on 16 vCPUs (Intel Xeon).", "Together these used 18 vCPU-hours."]}}